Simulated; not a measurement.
{"formula": "La2CuScTe5", "space_group": "Cmc2_1", "property": "band gap", "method": {"name": "HSE06, without phonons or spin–orbit coupling, but for the values that name the coupling", "program": "dft", "known_error": "In our tests on 80 compounds of Cu or Ag, HSE06 missed the measured gap by 0.35 eV on average, and was usually too narrow."}, "notes": ["The change that spin–orbit coupling makes to the gap is from HSE06 made self-consistent with it."], "caution": "The crystal's structure or ground state is in some doubt; see the notes after the results.", "values": {"band_gap_eV": 0.67, "gap_type": "direct", "valence_top_at": "Γ", "conduction_bottom_at": "Γ", "least_direct_gap_eV": 0.67, "band_gap_with_spin_orbit_eV": 0.51, "least_direct_gap_with_spin_orbit_eV": 0.51}, "structure": {"cell": {"a": 4.311, "b": 18.846, "c": 12.849}, "sites": [["La", "4a", 0, 0.1113, 0], ["La", "4a", 0, 0.1251, 0.3807], ["Cu", "4a", 0, 0.4266, 0.2355], ["Sc", "4a", 0, 0.1895, 0.678], ["Te", "4a", 0, 0.0445, 0.6333], ["Te", "4a", 0, 0.288, 0.0255], ["Te", "4a", 0, 0.3064, 0.3366], ["Te", "4a", 0, 0.3497, 0.6874], ["Te", "4a", 0, 0.5, 0.4057]], "relaxed_in": "r²SCAN+rVV10", "starting_structure": "a calculated one from the Alexandria database"}, "ground_state": {"method": "r²SCAN+rVV10", "program": "dft", "energy_above_hull_meV_per_atom": 2, "band_gap_eV": 0.3, "band_gap_with_spin_orbit_eV": 0.21, "magnetic_order": "none"}, "notes_on_the_results": {"notes": ["The coupling changes the ground state's gap by at most a third, and on average narrows its direct gaps by under a third of the least one, so the bands are taken not to be inverted by it.", "The remaining notes are on the crystal's structure and ground state.", "The ground state's band edges weren't searched for again with spin–orbit coupling, so its gap with that may be too wide."]}, "run_times": {"this_property": ["HSE06 single point with band energies (18 atoms, 60 k-points, bands at 2 k-points): 57 s on 32 vCPUs (AMD EPYC).", "HSE06 single point with band energies, 2 runs (18 atoms, bands at 2 k-points): 27 s (10 k-points) and 56 s (20 k-points) on 16 vCPUs (AMD EPYC).", "HSE06 single point (18 atoms, 60 k-points): 48 s on 32 vCPUs (AMD EPYC).", "HSE06 single point, 2 runs (18 atoms): 26 s (10 k-points) and 35 s (20 k-points) on 16 vCPUs (AMD EPYC).", "HSE06+SOC single point (18 atoms, 20 k-points): 3.6 min on 32 vCPUs (AMD EPYC).", "HSE06+SOC single point with band energies (18 atoms, 20 k-points, bands at 5 k-points): 7.2 min on 32 vCPUs (AMD EPYC).", "Together these used 7.3 vCPU-hours."]}}